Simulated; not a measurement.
{"step": "MoOCl* → MoCl* + O*", "face": "tetragonal MoSi₂(110)", "about": "Part of a network of reactions for the thermal atomic layer deposition of MoSi2 on itself. The slab was cut from the crystal at rev-vdW-DF2's lattice (a = 3.215, c = 7.867 Å), and is 6.8 Å thick, with its lowest 50% of atoms held and Mo and Si outermost. In rev-vdW-DF2 its surface energy is 8% above that of the lowest face that was tried, (112), at chemical potentials midway between those of the film's equilibria with its two neighbouring solids. In rev-vdW-DF2's tests of this slab with Cl, CO and an adatom, a finer k-mesh than the energies' moved an energy of adsorption by up to 0.005 eV (0.2%), a wider cell (where the site was the same) by 0.007 eV (0.3%), and more held layers by 0.04 eV (2.1%), where the percentages are of those energies' mean size. The film is taken to be this form of the crystal, though it may grow in another, or be amorphous.", "method": "Plane-wave PAW DFT in our DFT code. rev-vdW-DF2 made the structures and vibrations, from starts that learned potentials proposed, and r²SCAN+rVV10, optB88-vdW and RPBE are single points on those structures. optB88-vdW is close kin to rev-vdW-DF2, so their agreement shows little, and RPBE has no dispersion, so it binds large fragments too weakly. A star marks what is adsorbed. Each fragment is alone in its cell on a clean face, where a film that grows is crowded and rough. Energies are electronic, with no zero-point energy unless they say so. The slab is Mo28Si56, with its lowest 42 atoms held, in a cell of 1.25 nm² by 25 Å, with a dipole correction. Its k-mesh is 2×2 shifted for structures and 3×3 for energies, which are extrapolated from a Gaussian smearing of 0.2 eV. Each energy had a search for lower electronic states. rev-vdW-DF2's also tested for a magnet, and the other methods have spin only where it found one. Wavenumbers are with the slab held still, so by the reduced mass the stretch of a bond to one of its atoms is too low, by up to about half where that atom is much the lighter. Reactants and products are each at their lowest found, and apart, from runs that aren't among those timed here. Atoms count as bonded within 1.22 times the sum of their covalent radii plus 0.1 Å, and hollows of different stacking aren't told apart.", "search": "The learned potential PET-MAD began 18 scans and 40 guesses with the bonds half made, and refined the lowest, which it also tried at 24 other places. Another learned potential climbed from 32 copies of the lowest tops. DFT tried 4 of the lowest paths, and a lower one may exist. Moves between sites and conformers are taken to be faster than the step. One calculator jumped between all these structures, which is the likely cause of any warning on its trajectory's energy.", "known_errors": ["Against 15 barriers of small molecules on Ru, Rh, Ir and NiAl, derived from measurements (three are those of functionals that match molecular beams, one of them RPBE), the mean absolute error was 0.41 eV (46% of the mean size) in rev-vdW-DF2, 0.50 (55%) in r²SCAN+rVV10, 0.35 (39%) in optB88-vdW and 0.16 (18%) in RPBE. On average rev-vdW-DF2 put the 7 from the gas 0.56 eV (77%) too low, the 5 splittings on the surface 0.29 eV (31%) too low and the 3 recombinations 0.28 eV (22%) too high. In rev-vdW-DF2, 29 differences between them of over 0.2 eV (0.87 on average) were 58% off, and 86% had the right sign. So rev-vdW-DF2 missed our pass mark (0.2 eV and 25%, with differences under 50% off and 85% right in sign). RPBE met it. Trends between faces are barely tested. No measured case had a halogen, a precursor or a large ligand, or was on Mo or a silicide.", "In all 26 whole reactions that were checked against tabulated enthalpies (of metal halides, carbonyls and RuO₄), all four methods put the way from the gaseous precursor to the film too far uphill, by a mean 1.6 to 1.9 eV a molecule (47% to 57% of the mean size). Their spread doesn't show this error, and how it's shared among the steps is unknown.", "A random 162 steps were searched again on PET-MAD alone, about three times as hard and from another seed. In rev-vdW-DF2 its top was over 0.1 eV lower (about 14% of a typical barrier) in 24, and that much higher in 11. Only 10 of the lower ones were converged saddles that lead to the products, and those were at most 0.5 eV lower.", "As a test of the program alone, VASP made r²SCAN+rVV10 single points on the same structures for 1099 steps of smaller fragments without spin. Its barriers differed from our DFT code's by a mean 0.004 eV (0.6% of their mean size), and by at most 0.03."], "outcome": "The top is a saddle that was converged on DFT's forces, with a negative curvature along its mode. DFT relaxations from its two sides gave the structures before and after it. Those could stop at 0.05 eV/Å, so either may be a shelf and no true minimum.", "top_above_the_reactants_eV": {"rev-vdW-DF2": 1.35, "r²SCAN+rVV10": 1.46, "optB88-vdW": 1.26, "RPBE": 1.43, "range": "0.20 eV, 15% of their mean size (0.20 eV without RPBE)"}, "reaction_energy_eV": {"rev-vdW-DF2": 0.77, "r²SCAN+rVV10": 0.81, "optB88-vdW": 0.71, "RPBE": 0.6, "range": "0.21 eV, 29% of their mean size (0.10 eV without RPBE)", "signs": "agree"}, "rates": {"about": "By transition-state theory, at kT/h over the highest in free energy of the top and the two sides, with no tunnelling, diffusion or count of equivalent paths. Where two fragments meet, a constant is per site, and is to be multiplied by both coverages. The adsorbate's atoms vibrate harmonically on a rigid slab, with imaginary modes and those under 50 cm⁻¹ raised to that, which understates the entropy of what is loosely bound.", "°C": [200, 300, 400], "forward": {"rev-vdW-DF2_zero_point_change_to_the_top_eV": -0.03, "rev-vdW-DF2_prefactor_over_the_top_at_300_°C_per_s": "5.0e+12", "log10_rate_constant_per_s": {"rev-vdW-DF2": [-1.4, 1.1, 2.8], "r²SCAN+rVV10": [-2.6, 0.1, 2.0], "optB88-vdW": [-0.5, 1.8, 3.5], "RPBE": [-2.3, 0.4, 2.2], "range": [2.1, 1.7, 1.5], "range_without_RPBE": [2.1, 1.7, 1.5]}}, "backward": {"rev-vdW-DF2_zero_point_change_to_the_top_eV": -0.01, "rev-vdW-DF2_prefactor_over_the_top_at_300_°C_per_s": "1.7e+12", "log10_rate_constant_per_s": {"rev-vdW-DF2": [6.1, 7.2, 7.9], "r²SCAN+rVV10": [5.4, 6.6, 7.5], "optB88-vdW": [6.4, 7.4, 8.2], "RPBE": [3.5, 5.0, 6.1], "range": [2.9, 2.4, 2.1], "range_without_RPBE": [1.0, 0.8, 0.7]}}}, "in_rev-vdW-DF2": {"apart": {"MoOCl*": "Mo to 2 Mo and 2 Si; Cl to 1 Mo; O to 1 Mo", "MoCl*": "Mo to 2 Mo and 2 Si", "O*": "O to 1 Mo and 2 Si"}, "along_the_path": {"before": {"eV_against_the_top_on_the_structures_mesh": -0.36, "parting_Mo1–O3_Å": 2.0, "bonded": "Mo to 2 Mo and 3 Si; Cl to 1 Mo; O to 1 Mo and 1 Si"}, "top": {"eV_against_the_top_on_the_structures_mesh": 0.0, "parting_Mo1–O3_Å": 2.66, "bonded": "Mo to 2 Mo and 3 Si; Cl to 1 Mo; O to 1 Mo and 1 Si"}, "after": {"eV_against_the_top_on_the_structures_mesh": -0.04, "parting_Mo1–O3_Å": 3.25, "bonded": "Mo to 2 Mo and 2 Si; Cl to 1 Mo; O to 1 Mo and 1 Si"}}, "at_the_top": {"bonds_to_the_slab_Å": {"Mo1–Si(s)": [2.28, 2.4, 3.04], "Mo1–Mo(s)": [2.55, 3.12], "Cl2–Mo(s)": [2.56], "O3–Si(s)": [1.69], "O3–Mo(s)": [2.15]}, "own_bonds_Å": {"Mo1–Cl2": 2.5}, "bader_charge_e": -1.73, "bader_charges_e": {"Mo1": 0.26, "Cl2": -0.6, "O3": -1.39}, "work_function_eV": {"clean": 4.45, "with_it": 4.67}, "d_band_centre_of_the_bonded_atoms_when_clean_eV": -0.11, "largest_move_of_a_slab_atom_Å": 0.46, "wavenumbers_cm-1": "43 76 111 158 175 231 247 301 580", "structure_Å": "Mo1 0.00 0.00 1.62; Cl2 2.02 -1.17 2.54; O3 -2.22 -1.45 1.50; Si(s) -0.24 -1.19 -0.31; Si(s) 1.55 1.26 0.31; Si(s) -2.78 -0.27 0.43; Mo(s) -1.08 1.56 -0.08; Mo(s) 2.26 -1.42 0.00; Mo(s) -2.04 -2.96 -0.03"}}, "doubts": ["Some of these results are doubtful; see the notes after them."], "notes_on_the_results": {"doubts": ["On a rigid slab the saddle has no imaginary mode, so its lowest one is left out of the rates."]}, "run_times": ["a search for a fragment's poses with the learned potential PET-MAD (87 atoms): 381 s on 16 vCPUs (Intel Xeon).", "a search for a step's saddles with the learned potential PET-MAD (87 atoms): 1,041 s on 16 vCPUs (AMD EPYC).", "rev-vdW-DF2 search for a saddle and its ends in our DFT code, with the learned potential PET-MAD choosing the steps, 2 runs (87 atoms): 240 to 638 s each on 16 vCPUs (AMD EPYC).", "rev-vdW-DF2 relaxation of a slab in our DFT code (84 atoms): 23 s on 16 vCPUs (AMD EPYC).", "rev-vdW-DF2 single point on a slab in our DFT code, with a search for lower electronic states, 3 runs (84 to 87 atoms): 23 to 480 s each on 16 vCPUs (AMD EPYC, Intel Xeon).", "r²SCAN+rVV10 single point on a slab in our DFT code, with a search for lower electronic states, 2 runs (84 to 87 atoms): 89 to 451 s each on 16 vCPUs (AMD EPYC, Intel Xeon).", "optB88-vdW single point on a slab in our DFT code, with a search for lower electronic states, 2 runs (84 to 87 atoms): 34 to 69 s each on 16 vCPUs (AMD EPYC, Intel Xeon).", "RPBE single point on a slab in our DFT code, with a search for lower electronic states, 2 runs (84 to 87 atoms): 37 to 70 s each on 16 vCPUs (AMD EPYC, Intel Xeon).", "searches for saddles and their ends with a learned potential, and not DFT (87 atoms): 15 s on one shared H100.", "rev-vdW-DF2 force constants of an adsorbate by finite differences in our DFT code (87 atoms): 288 s on 16 vCPUs (AMD EPYC)."]}